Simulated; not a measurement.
{"formula": "VS2Br2", "space_group": "C2/m", "property": "relaxed structure and formation energy", "method": {"name": "r²SCAN+rVV10", "program": "dft", "known_error": "On layered crystals in our tests, it missed measured formation enthalpies by 0.08 eV per atom and volumes by 1.9% on average. Its competing phases and elements may have used any of our builds. Put on one zero, their energies agreed within 0.13 meV per atom in nine of ten, but about one magnetic run in fifty ended in another state."}, "notes": ["A learned potential took the relaxation's first steps, and DFT finished it. No distortion of lower symmetry was looked for, except any that an order of spins or orbitals brings, so the crystal may be unstable against one.", "The hull is built from a list of measured and predicted phases of these elements, in the same method. Most of those were relaxed by a learned potential and then loosely by DFT, which in a few left the potential's cell as it was.", "In our tests the cohesive energies of 22 transition metals missed by 0.4 eV per atom on average, and a compound carries its elements' errors in proportion.", "A label such as S1 counts that element's sites, in the structure's order.", "The formation energy is relative to bcc V, orthorhombic S₈ and solid Br₂.", "Its gap is called direct or indirect in the zone of the magnetic cell, which is twice as large as the crystal's primitive cell and folds its bands.", "Without a U, the gap in r²SCAN+rVV10 of a compound with moments on an open d shell can be several times too narrow.", "r²SCAN+rVV10 can choose the wrong magnetic order, or give one to a crystal that really has none."], "caution": "Some of these results are doubtful; see the notes after them.", "structure": {"cell": {"a": 6.467, "b": 11.275, "c": 6.796, "beta": 110.41}, "sites": [["V", "4g", 0, 0.1334, 0], ["S", "4i", 0.1255, 0, 0.2979], ["S", "4i", 0.3084, 0, 0.1161], ["Br", "8j", 0.2328, 0.2072, 0.7654]], "relaxed_in": "r²SCAN+rVV10", "before_relaxation": {"source": "a calculated one from the Alexandria database", "space_group": "C2/m", "cell": {"a": 6.548, "b": 11.093, "c": 7.693, "beta": 110.61}, "sites": [["V", "4g", 0, 0.1245, 0], ["S", "4i", 0.1268, 0, 0.2691], ["S", "4i", 0.3109, 0, 0.1103], ["Br", "8j", 0.2308, 0.2052, 0.7935]]}}, "values": {"formation_energy_eV_per_atom": -0.819, "energy_above_hull_meV_per_atom": 27, "cohesive_energy_eV_per_atom": 3.63, "band_gap_eV": 1.42, "gap_is_direct": false, "least_direct_gap_eV": 1.46, "density_g_per_cm3": 3.93, "volume_Å3_per_atom": 23.22, "magnetic_order": "antiferromagnetic", "kind_of_order_is_decided_in_this_method": true, "net_moment_μB_per_formula_unit": 0.0, "dimensions_of_bonding": 2, "is_polar": false, "nearest_neighbours_Å": {"S–S": 1.99, "V–S": 2.4, "V–Br": 2.61}, "neighbours": {"V": "4 S (2 at 2.40 and 2 at 2.42 Å), 4 Br (2 at 2.61 and 2 at 2.68 Å) and 1 V at 3.01 Å", "S1": "1 S at 1.99 Å and 2 V at 2.42 Å", "S2": "1 S at 1.99 Å and 2 V at 2.40 Å", "Br": "2 V at 2.61 and 2.68 Å (104° apart)"}, "lowest_mixture_of_other_formulas": [{"formula": "V4S9Br4", "space_group": "P4/nmm", "share_of_atoms": 0.425, "formation_energy_eV_per_atom": -0.895, "structure_is_from": "the Materials Project"}, {"formula": "VBr3", "space_group": "R-3", "share_of_atoms": 0.4, "formation_energy_eV_per_atom": -1.164, "structure_is_by_analogy": true}, {"formula": "S", "share_of_atoms": 0.175}], "energy_above_that_mixture_meV_per_atom": 27}, "notes_on_the_results": {"notes": ["Through its 4 S and 4 Br, V shares a face with 1 V, and edges with 2 V.", "The strongest bonds, judged by their lengths, form layers, and the shortest contact between those is S–S at 3.65 Å.", "Another structure of this formula, one built by analogy with a form of NbS₂Br₂, in space group P-1, is level with the crystal, and has nearly the same volume."]}, "run_times": {"relaxation_and_ground_state": ["The learned potential PET-OMat, first guess at the structure, which DFT may not use (10 atoms): 9 s on 4 vCPUs (Intel Xeon).", "r²SCAN+rVV10 single point, 6 runs (10 atoms): from 6 s (48 k-points, light settings) to 19 s (36 k-points, spin-polarised) on 4 vCPUs (Intel Xeon), summing to 63 s.", "r²SCAN+rVV10 single point, 25 runs (spin-polarised, light settings): from 6 s (20 atoms, 24 k-points) to 18 s (20 atoms, 108 k-points) on 16 vCPUs, summing to 4.4 min.", "r²SCAN+rVV10 relaxation, 13 runs: from 4 s (10 atoms, 45 k-points, 2 steps) to 57 s (10 atoms, 192 k-points, spin-polarised, 2 steps) on 16 vCPUs (Intel Xeon), summing to 4.5 min.", "r²SCAN+rVV10 single point with band energies, 3 runs (20 atoms, 105 k-points, spin-polarised): from 32 s (bands at 34 k-points) to 38 s (bands at 68 k-points) on 16 vCPUs (Intel Xeon), summing to 1.8 min.", "Together these used 2.9 vCPU-hours."]}}